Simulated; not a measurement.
{"formula": "Na2TlHgF8", "space_group": "P-1", "property": "electric field gradients and quadrupole couplings", "method": {"name": "r²SCAN", "program": "dft", "known_error": "These runs use the DFT code's usual PAW data, as the ground state did."}, "notes": ["The gradients are for atoms at rest. Vzz is the tensor's principal value of largest size. A coupling is the size of eQVzz/h, for the isotope's tabulated quadrupole moment Q (Stone, IAEA, INDC(NDS)-0833, 2021). A site's number counts its element's sites in the structure's order.", "Spin–orbit coupling is left out, which can move the gradients at and beside Tl and Hg. In our tests it moved some heavy elements' by next to nothing, and Bi's in Bi₂Se₃ by over half.", "We haven't compared a gradient at Tl and Hg with measurement, so the known error doesn't cover it.", "The gradients are those of the magnetic state, whose order, uneven filling of the orbitals or slight distortion can give a site a gradient or an asymmetry that the structure's symmetry forbids. Where it makes a site's atoms differ, the largest is given. An NQR line leaves out the hyperfine field of that order, which would split it.", "The remaining notes are on the crystal's structure and ground state.", "r²SCAN can choose the wrong magnetic order, or give one to a crystal that really has none."], "caution": "The crystal's structure or ground state is in some doubt; see the notes after the results.", "values": {"sites": {"Na": {"Vzz_1e21_V_per_m2": 0.36, "asymmetry": 0.63, "isotope": "23Na", "quadrupole_coupling_size_MHz": 0.909, "highest_NQR_line_MHz": 0.484}, "Tl": {"Vzz_1e21_V_per_m2": 35.8, "asymmetry": 0.56}, "Hg": {"Vzz_1e21_V_per_m2": -12.3, "asymmetry": 0.71, "Vzz_axis": "at 37° to its shortest bond (to F)", "isotope": "201Hg", "quadrupole_coupling_size_MHz": 115, "highest_NQR_line_MHz": 62.3}, "F1": {"Vzz_1e21_V_per_m2": 12.0, "asymmetry": 0.14}, "F2": {"Vzz_1e21_V_per_m2": 17.0, "asymmetry": 0.23}, "F3": {"Vzz_1e21_V_per_m2": 17.9, "asymmetry": 0.13}, "F4": {"Vzz_1e21_V_per_m2": 8.59, "asymmetry": 0.63}}}, "structure": {"cell": {"a": 3.817, "b": 5.436, "c": 7.824, "alpha": 84.88, "beta": 89.66, "gamma": 86.32}, "sites": [["Na", "2i", 0.4992, 0.4996, 0.7545], ["Tl", "1a", 0, 0, 0], ["Hg", "1b", 0, 0, 0.5], ["F", "2i", 0.0257, 0.2553, 0.7794], ["F", "2i", 0.0375, 0.2211, 0.2694], ["F", "2i", 0.4398, 0.7584, 0.4806], ["F", "2i", 0.4872, 0.7664, 0.9729]], "relaxed_in": "r²SCAN", "starting_structure": "a calculated one from the Alexandria database"}, "ground_state": {"method": "r²SCAN", "program": "dft", "energy_above_hull_meV_per_atom": 21, "magnetic_order": "antiferromagnetic", "kind_of_order_is_decided_in_this_method": false}, "notes_on_the_results": {"notes": ["The remaining notes are on the crystal's structure and ground state.", "The magnetic order is undecided, since the lowest states are too close to rank with confidence.", "The gap depends on the order: in r²SCAN and on the same k-points, another state, with a net moment of 1.0 μB per formula unit, has a gap that is 0.12 eV narrower.", "At its size, the gap in r²SCAN is typically 20 to 40% too narrow, by our tests, and can be under half the real one."]}, "run_times": {"this_property": ["r²SCAN single point with electric field gradients (24 atoms, 120 k-points, spin-polarised): 39 s on 16 vCPUs (Intel Xeon)."]}}